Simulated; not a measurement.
{"formula": "Sc2Ir12P7", "space_group": "P-6", "property": "relaxed structure and formation energy", "method": {"name": "r²SCAN", "program": "our DFT code", "known_error": "On compounds other than oxides and halides in our tests, it missed measured formation enthalpies by 0.06 eV per atom and volumes by 1.6% on average. Its competing phases and elements may have used any of our builds. Put on one zero, their energies agreed within 0.13 meV per atom in nine of ten, but about one magnetic run in fifty ended in another state."}, "notes": ["A learned potential took the relaxation's first steps, and DFT finished it. No distortion of lower symmetry was looked for, except any that an order of spins or orbitals brings, so the crystal may be unstable against one.", "The values with spin–orbit coupling rest on a further run, with no atom moved. All the others leave it out. In our tests on six compounds, our DFT code and VASP differed by 0.01 eV per atom on average in the coupling's effect on the formation energy.", "The hull is built from a list of measured and predicted phases of these elements, in the same method. Most of those were relaxed by a learned potential and then loosely by DFT, which in a few left the potential's cell as it was.", "In our tests the cohesive energies of 22 transition metals missed by 0.4 eV per atom on average, and a compound carries its elements' errors in proportion.", "The states at the Fermi level are averaged over about 0.1 eV.", "A label such as Sc1 counts that element's sites, in the structure's order.", "The formation energy is relative to hcp Sc (ferromagnetic in r²SCAN, unlike the real metal; the moments lower that metal by about 40 meV per Sc atom), fcc Ir and black P (measured enthalpies usually start from red P or else from white P, which lies higher).", "Our list of phases has no other structure of this formula, so none was compared."], "structure": {"cell": {"a": 9.614, "c": 3.818}, "sites": [["Sc", "1a", 0, 0, 0], ["Sc", "1d", "1/3", "2/3", 0.5], ["Ir", "3j", 0.1292, 0.4063, 0], ["Ir", "3j", 0.4, 0.2269, 0], ["Ir", "3k", 0.0487, 0.7956, 0.5], ["Ir", "3k", 0.5066, 0.0568, 0.5], ["P", "1e", "2/3", "1/3", 0], ["P", "3j", 0.0784, 0.6134, 0], ["P", "3k", 0.2584, 0.0487, 0.5]], "relaxed_in": "r²SCAN", "before_relaxation": {"source": "a guess, made by putting other elements into another crystal's structure, and relaxing or resizing it with learned potentials", "space_group": "P-6", "cell": {"a": 9.599, "c": 3.816}, "sites": [["Sc", "1a", 0, 0, 0], ["Sc", "1d", "1/3", "2/3", 0.5], ["Ir", "3j", 0.1297, 0.4052, 0], ["Ir", "3j", 0.3985, 0.219, 0], ["Ir", "3k", 0.0484, 0.7926, 0.5], ["Ir", "3k", 0.5061, 0.0522, 0.5], ["P", "1e", "2/3", "1/3", 0], ["P", "3j", 0.0761, 0.613, 0], ["P", "3k", 0.2573, 0.047, 0.5]]}}, "values": {"formation_energy_eV_per_atom": -0.68, "energy_above_hull_meV_per_atom": 60, "cohesive_energy_eV_per_atom": 6.26, "band_gap_eV": 0.0, "states_at_fermi_level_per_eV_per_atom": 0.46, "unenhanced_sommerfeld_coefficient_mJ_per_K2_per_mol_of_atoms": 1.09, "density_g_per_cm3": 14.2, "volume_Å3_per_atom": 14.55, "magnetic_order": "none", "formation_energy_with_spin_orbit_eV_per_atom": -0.646, "band_gap_with_spin_orbit_eV": 0.0, "states_at_fermi_level_with_spin_orbit_per_eV_per_atom": 0.43, "dimensions_of_bonding": 3, "is_polar": false, "nearest_neighbours_Å": {"Ir–P": 2.24, "Sc–Ir": 2.94, "Sc–P": 2.94}, "neighbours": {"Sc1": "9 Ir (6 at 2.94 and 3 at 3.34 Å) and 6 P at 2.98 Å [ScP₆ trigonal prism]", "Sc2": "6 P at 2.94 Å and 9 Ir (6 at 2.97 and 3 at 3.25 Å) [ScP₆ trigonal prism]", "Ir1": "4 P (1 at 2.25, 1 at 2.27 and 2 at 2.63 Å, the nearest two 118° apart), 5 Ir (2 at 2.72, 2 at 2.79 and 1 at 3.01 Å) and 2 Sc at 2.97 Å [IrP₄ tetrahedron, uneven bonds, angles 93 to 118°]", "Ir2": "4 P (1 at 2.24, 1 at 2.36 and 2 at 2.47 Å), 7 Ir (2 at 2.78, 2 at 2.93 and 3 at 3.01 Å) and 1 Sc at 3.34 Å [IrP₄ tetrahedron, uneven bonds, angles 99 to 115°]", "Ir3": "4 P (1 at 2.25, 1 at 2.27 and 2 at 2.70 Å, the nearest two 122° apart), 5 Ir (2 at 2.72, 2 at 2.78 and 1 at 2.95 Å) and 2 Sc at 2.94 Å [IrP₄ tetrahedron, uneven bonds, angles 90 to 122°]", "Ir4": "5 P (1 at 2.35, 2 at 2.40 and 2 at 3.00 Å), 7 Ir at 2.79 to 3.01 Å and 1 Sc at 3.25 Å", "P1": "9 Ir (3 at 2.24 and 6 at 3.00 Å) [PIr₃ trigonal plane]", "P2": "7 Ir (5 at 2.25 to 2.40 and 2 at 2.70 Å) and 2 Sc at 2.94 Å", "P3": "7 Ir at 2.25 to 2.63 Å and 2 Sc at 2.98 Å"}, "shortest_distances_of_other_pairs_Å": {"Sc–Sc": 3.82}, "lowest_mixture_of_other_formulas": [{"formula": "Ir2P", "space_group": "Fm-3m", "share_of_atoms": 0.429, "formation_energy_eV_per_atom": -0.475, "structure_is_from": "the Materials Project"}, {"formula": "Sc2Ir5P2", "space_group": "P4/mmm", "share_of_atoms": 0.429, "formation_energy_eV_per_atom": -0.974, "structure_is_from": "Alexandria"}, {"formula": "IrP2", "space_group": "P2_1/c", "share_of_atoms": 0.143, "formation_energy_eV_per_atom": -0.829, "structure_is_from": "the Materials Project"}], "energy_above_that_mixture_meV_per_atom": 60}, "notes_on_the_results": {"notes": ["Through its 6 P, each Sc shares faces with 2 Sc, edges with 12 Ir, and corners with 18 Ir. Through their 4 P, Ir1 and Ir3 each share edges with 3 Sc and 5 Ir, and corners with 2 Sc and 14 Ir (Ir–P–Ir 90 to 145°). Through its 4 P, Ir2 shares edges with 1 Sc and 7 Ir, and corners with 4 Sc and 12 Ir (Ir–P–Ir 101 to 145°). Through its 5 P, Ir4 shares edges with 1 Sc and 11 Ir, and corners with 4 Sc and 12 Ir (Ir–P–Ir 112 to 142°).", "The relaxed crystal is itself among the listed phases, one built by analogy with a form of Sc₂Co₁₂P₇.", "No lower state came from starting with parallel or opposed spins."]}, "run_times": {"relaxation_and_ground_state": ["The learned potential PET-MAD, first guess at the structure, which DFT may not use (21 atoms): 11 s on 4 vCPUs (AMD EPYC).", "Our DFT code, r²SCAN single point, 3 runs (21 atoms): from 10 s (144 k-points, light settings) to 62 s (54 k-points, spin-polarised) on 4 vCPUs, summing to 1.9 min.", "Our DFT code, r²SCAN single point, 9 runs: from 8 s (21 atoms, 144 k-points, spin-polarised, light settings) to 1.8 min (42 atoms, 72 k-points, spin-polarised, light settings) on 16 vCPUs, summing to 5.1 min.", "Our DFT code, r²SCAN relaxation (21 atoms, 160 k-points, 7 steps): 14 s on 16 vCPUs (AMD EPYC).", "Our DFT code, r²SCAN single point with band energies (21 atoms, 160 k-points, bands at 113 k-points): 25 s on 16 vCPUs (Intel Xeon).", "Our DFT code, r²SCAN single point with density of states (21 atoms, 72 k-points, 576-point k-mesh for the density of states): 23 s on 16 vCPUs (Intel Xeon).", "Our DFT code, r²SCAN+SOC single point with density of states (21 atoms, 72 k-points, 576-point k-mesh for the density of states): 1.8 min on 16 vCPUs (Intel Xeon).", "Together these used 2.2 vCPU-hours."]}}